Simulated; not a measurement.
{"fragment": "Ni(cyclo[CCHCHCHCH])(CH2CHCH2)", "formula": "NiC8H9", "face": "NiAl(110)", "about": "Part of a network of reactions for the thermal atomic layer deposition of NiAl on itself. The slab was cut from the crystal at rev-vdW-DF2's lattice (a = 2.881 Å), and is 6.2 Å thick, with its lowest 50% of atoms held and Al and Ni outermost. In rev-vdW-DF2 it had the lowest surface energy of 8 endings of 5 low-index faces that aren't polar, each in its smallest cell, at chemical potentials midway between those of the film's equilibria with its two neighbouring solids. In rev-vdW-DF2's tests of this slab with Cl, CO and an adatom, a finer k-mesh than the energies' moved an energy of adsorption by up to 0.02 eV (1.2%), a wider cell (where the site was the same) by 0.01 eV (1.1%), and more held layers by 0.04 eV (2.9%), where the percentages are of those energies' mean size.", "method": "Plane-wave PAW DFT. rev-vdW-DF2 made the structures and vibrations, from starts that learned potentials proposed, and r²SCAN+rVV10, optB88-vdW and RPBE are single points on those structures. optB88-vdW is close kin to rev-vdW-DF2, so their agreement shows little, and RPBE has no dispersion, so it binds large fragments too weakly. A star marks what is adsorbed. Each fragment is alone in its cell on a clean face, where a film that grows is crowded and rough. Energies are electronic, with no zero-point energy unless they say so. The slab is Al32Ni32, with its lowest 32 atoms held, in a cell of 0.94 nm² by 25 Å, with a dipole correction. Its k-mesh is 2×2 shifted for structures and 3×3 for energies, which are extrapolated from a Gaussian smearing of 0.2 eV. Each energy had a search for lower electronic states. rev-vdW-DF2's also tested for a magnet, and the other methods have spin only where it found one. Free molecules and solids were relaxed in rev-vdW-DF2 too, in cells and meshes of their own, and each method has one cutoff for them and the slab. Atoms count as bonded within 1.22 times the sum of their covalent radii plus 0.1 Å, and hollows of different stacking aren't told apart. Wavenumbers are with the slab held still, so by the reduced mass the stretch of a bond to one of its atoms is too low, by up to about half where that atom is much the lighter.", "search": "The learned potential PET-MAD relaxed 112 starts, which were made by docking it at random sites. It then tried 96 changes to the lowest. Another learned potential relaxed 144 more starts. DFT relaxed 5 of the proposed structures.", "known_errors": ["Against 9 binding energies of H, O and small molecules on Ru, Rh and Ir, derived from measurements, the mean absolute error was 0.33 eV (29% of the mean size) in rev-vdW-DF2, 0.49 (43%) in r²SCAN+rVV10, 0.33 (29%) in optB88-vdW and 0.29 (25%) in RPBE. In rev-vdW-DF2, all of them were too strong. RPBE's error is mostly that of NH₃ and two alkanes, which it binds too weakly or not at all. In rev-vdW-DF2, 7 differences between them of over 0.2 eV (0.61 on average) were 25% off, and 100% had the right sign. So rev-vdW-DF2 missed our pass mark (0.2 eV and 25%, with differences under 50% off and 85% right in sign). Trends between faces are barely tested. No measured case had a halogen, a precursor or a large ligand, or was on Mo or a compound.", "In all 26 whole reactions that were checked against tabulated enthalpies (of metal halides, carbonyls and RuO₄), all four methods put the way from the gaseous precursor to the film too far uphill, by a mean 1.6 to 1.9 eV a molecule (47% to 57% of the mean size). Their spread doesn't show this error, and how it's shared among the steps is unknown.", "A random 75 early fragments were searched again, about three times as hard and from another seed. In rev-vdW-DF2 that found a state over 0.1 eV lower (3% of a mean formation energy) in 6 of them, by at most 0.8 eV. The larger ones among them had had about 50 to 65 starts on PET-MAD, where later ones have 112."], "first_starts_that_became_something_else_on_PET-MAD": {"Ni(cyclo[C(CH2CHCH2)CHCHCHCH])*": 4, "Ni(cyclo[C(CH(CH2)2)CHCHCHCH])*": 3, "Ni(CH2CHCH)(Cp)*": 2}, "formation_energy_eV": {"reaction": "Ni(solid) + 8 CH4(g) → Ni(cyclo[CCHCHCHCH])(CH2CHCH2)* + 11.5 H2(g)", "rev-vdW-DF2": 8.69, "r²SCAN+rVV10": 9.64, "optB88-vdW": 8.71, "RPBE": 11.13, "range": "2.44 eV, 26% of their mean size (0.95 eV without RPBE)", "signs": "agree"}, "in_rev-vdW-DF2": {"bonded": "Ni to 2 Al and 2 Ni; C to 1 Ni (×3); C to 1 Al", "bonds_to_the_slab_Å": {"Ni1–Ni(s)": [2.41, 2.57], "Ni1–Al(s)": [2.71, 2.72], "C10–Ni(s)": [2.03], "C11–Ni(s)": [2.19], "C13–Ni(s)": [2.31], "C17–Al(s)": [2.24]}, "own_bonds_Å": {"Ni1–C2": 2.04, "Ni1–C5": 1.99, "C2–C5": 1.41, "Ni1–C7": 2.1, "C5–C7": 1.42, "Ni1–C10": 1.92, "C10–C11": 1.48, "C11–C13": 1.44, "C13–C15": 1.41, "C10–C17": 1.47, "C15–C17": 1.42}, "bader_charge_e": -0.97, "bader_charges_e": {"Ni1": 0.16, "C2": -0.11, "C5": -0.08, "C7": -0.17, "C10": -0.32, "C11": -0.24, "C13": -0.12, "C15": -0.08, "C17": -0.35}, "work_function_eV": {"clean": 4.89, "with_it": 3.93}, "d_band_centre_of_the_bonded_atoms_when_clean_eV": -1.53, "largest_move_of_a_slab_atom_Å": 0.21, "wavenumbers_cm-1": "46 75 79 94 117 128 134 154 241 244 271 325 330 375 418 482 559 594 710 728 735 744 790 807 833 862 868 900 911 950 969 1007 1008 1046 1064 1100 1194 1210 1223 1279 1362 1372 1377 1451 1482 2963 3007 3013 3034 3088 3107 3111 3118 3128", "poses_and_their_eV_above_it_on_the_structures_mesh": [["Ni to 2 Al and 2 Ni; C to 1 Ni (×3); C to 1 Al", 0.0], ["Ni to 2 Al and 1 Ni; C to 1 Ni (×2); C to 1 Al (×2)", 0.11], ["Ni to 2 Al and 1 Ni; C to 1 Al and 1 Ni; C to 1 Ni (×2); C to 1 Al", 0.12]], "structure_Å": "Ni1 0.00 0.00 1.85; C2 0.03 0.32 3.86; H3 -0.74 1.09 3.95; H4 0.97 0.52 4.37; C5 -0.33 -1.01 3.54; H6 0.39 -1.82 3.71; C7 -1.46 -1.24 2.72; H8 -1.70 -2.26 2.41; H9 -2.32 -0.57 2.80; C10 1.42 1.29 1.76; C11 1.33 2.76 1.84; H12 0.38 3.25 2.13; C13 2.59 3.29 2.29; H14 2.78 4.31 2.59; C15 3.45 2.19 2.55; H16 4.46 2.26 2.94; C17 2.78 0.99 2.19; H18 3.14 -0.01 2.43; Al(s) -1.77 1.03 0.05; Al(s) 1.47 -1.33 0.00; Ni(s) 0.75 1.11 -0.16; Ni(s) -1.02 -1.35 -0.08; Ni(s) 2.28 3.46 0.00; Al(s) 3.29 0.99 0.00"}, "notes_on_the_results": {"doubts": ["It has a ring that lies on the slab, and holds its Ni by only one carbon, so it's well on the way to splitting."]}, "run_times": ["a search for a fragment's poses with the learned potential PET-MAD (82 atoms): 738 s on 16 vCPUs (AMD EPYC).", "relaxations with a learned potential, and not DFT (82 atoms): 29 s on one shared H100.", "rev-vdW-DF2 relaxation of a slab, 6 runs (64 to 82 atoms): 23 to 340 s each on 16 vCPUs (AMD EPYC).", "rev-vdW-DF2 single point on a slab, with a search for lower electronic states, 3 runs (64 to 82 atoms): 12 to 234 s each on 16 vCPUs (AMD EPYC).", "r²SCAN+rVV10 single point on a slab, with a search for lower electronic states, 2 runs (64 to 82 atoms): 68 to 110 s each on 16 vCPUs (AMD EPYC).", "optB88-vdW single point on a slab, with a search for lower electronic states, 2 runs (64 to 82 atoms): 25 to 53 s each on 16 vCPUs (AMD EPYC).", "RPBE single point on a slab, with a search for lower electronic states, 2 runs (64 to 82 atoms): 17 to 35 s each on 16 vCPUs (AMD EPYC).", "rev-vdW-DF2 force constants of an adsorbate by finite differences in the DFT code, 3 runs (82 atoms): 494 to 547 s each on 16 vCPUs (AMD EPYC)."]}